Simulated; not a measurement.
{"formula": "BiCu2Te3", "space_group": "Cc", "property": "relaxed structure and formation energy", "method": {"name": "r²SCAN+rVV10", "program": "our DFT code"}, "notes": ["A learned potential took the relaxation's first steps, and DFT finished it. No distortion of lower symmetry was looked for, except any that an order of spins or orbitals brings, so the crystal may be unstable against one.", "The values with spin–orbit coupling rest on a further run, with no atom moved. All the others leave it out. In our tests on six compounds, our DFT code and VASP differed by 0.01 eV per atom on average in the coupling's effect on the formation energy.", "The hull is built from a list of measured and predicted phases of these elements, in the same method. Most of those were relaxed by a learned potential and then loosely by DFT, which in a few left the potential's cell as it was.", "In our tests the cohesive energies of 22 transition metals missed by 0.4 eV per atom on average, and a compound carries its elements' errors in proportion.", "Without spin–orbit coupling, which lowers free atoms of Tl, Pb, Bi and Po, the cohesive energy is too high.", "The states at the Fermi level are averaged over about 0.1 eV.", "A label such as Cu1 counts that element's sites, in the structure's order.", "The formation energy is relative to rhombohedral Bi, fcc Cu and trigonal Te.", "Our list of phases has no other structure of this formula, so none was compared."], "structure": {"cell": {"a": 7.119, "b": 14.511, "c": 7.039, "beta": 107.37}, "sites": [["Bi", "4a", 0, 0.0933, 0], ["Cu", "4a", 0.0218, 0.2664, 0.4647], ["Cu", "4a", 0.5154, 0.0755, 0.4634], ["Te", "4a", 0.3838, 0.3826, 0.0678], ["Te", "4a", 0.3836, 0.2184, 0.5907], ["Te", "4a", 0.4315, 0.0792, 0.0872]], "relaxed_in": "r²SCAN+rVV10", "before_relaxation": {"source": "a calculated one from the Alexandria database", "space_group": "Cc", "cell": {"a": 7.639, "b": 13.916, "c": 7.396, "beta": 110.18}, "sites": [["Bi", "4a", 0, 0.0893, 0], ["Cu", "4a", 0.0017, 0.26, 0.4651], ["Cu", "4a", 0.4901, 0.0794, 0.4659], ["Te", "4a", 0.348, 0.3851, 0.0753], ["Te", "4a", 0.355, 0.2223, 0.598], ["Te", "4a", 0.4163, 0.0811, 0.0979]]}}, "values": {"formation_energy_eV_per_atom": -0.053, "energy_above_hull_meV_per_atom": 102, "cohesive_energy_eV_per_atom": 3.11, "band_gap_eV": 0.0, "states_at_fermi_level_per_eV_per_atom": 0.58, "unenhanced_sommerfeld_coefficient_mJ_per_K2_per_mol_of_atoms": 1.37, "density_g_per_cm3": 6.88, "volume_Å3_per_atom": 28.92, "magnetic_order": "none", "formation_energy_with_spin_orbit_eV_per_atom": -0.038, "band_gap_with_spin_orbit_eV": 0.0, "states_at_fermi_level_with_spin_orbit_per_eV_per_atom": 0.49, "dimensions_of_bonding": 3, "is_polar": true, "nearest_neighbours_Å": {"Cu–Te": 2.53, "Bi–Te": 2.93}, "neighbours": {"Bi": "4 Te at 2.93 to 3.24 Å [BiTe₄, with angles of 96 to 137°]", "Cu1": "4 Te at 2.53 to 2.57 Å [CuTe₄ tetrahedron, angles 96 to 119°]", "Cu2": "4 Te (2 at 2.54, 1 at 2.55 and 1 at 2.58 Å) [CuTe₄ tetrahedron, angles 99 to 117°]", "Te1": "2 Cu at 2.57 and 2.58 Å (124° apart) and 2 Bi at 2.93 and 3.24 Å", "Te2": "3 Cu (1 at 2.53, 1 at 2.55 and 1 at 2.56 Å) and 1 Bi at 2.98 Å", "Te3": "3 Cu (2 at 2.54 and 1 at 2.55 Å) and 1 Bi at 2.95 Å"}, "shortest_distances_of_other_pairs_Å": {"Bi–Cu": 3.91}, "lowest_mixture_of_other_formulas": [{"formula": "Cu5Te4", "space_group": "Pmm2", "share_of_atoms": 0.469, "formation_energy_eV_per_atom": -0.076, "structure_is_from": "our own calculations"}, {"formula": "Bi2Te3", "space_group": "R-3m", "share_of_atoms": 0.417, "formation_energy_eV_per_atom": -0.268, "structure_is_from": "the Materials Project"}, {"formula": "Cu7Te4", "space_group": "P-3m1", "share_of_atoms": 0.115, "formation_energy_eV_per_atom": -0.071, "structure_is_from": "OQMD"}], "energy_above_that_mixture_meV_per_atom": 102}, "notes_on_the_results": {"notes": ["Through its 4 Te, Bi shares corners with 2 Bi (Bi–Te–Bi 92°) and 10 Cu. Through its 4 Te, each Cu shares corners with 5 Bi and 7 Cu (Cu–Te–Cu 109 to 124°).", "No lower state came from starting with parallel or opposed spins."], "on_the_method": {"known_error": "On compounds with a large volume per atom in our tests, it missed measured formation enthalpies by 0.06 eV per atom and volumes by 1.7% on average. Its competing phases and elements may have used any of our builds. Put on one zero, their energies agreed within 0.13 meV per atom in nine of ten, but about one magnetic run in fifty ended in another state."}}, "run_times": {"relaxation_and_ground_state": ["The learned potential PET-MAD, first guess at the structure, which DFT may not use (12 atoms): 8 s on 4 vCPUs (Intel Xeon).", "Our DFT code, r²SCAN+rVV10 single point (12 atoms, 30 k-points, spin-polarised): 28 s on 4 vCPUs (Intel Xeon).", "Our DFT code, r²SCAN+rVV10 single point, 11 runs: from 6 s (12 atoms, 108 k-points, light settings) to 42 s (24 atoms, 60 k-points, spin-polarised, light settings) on 16 vCPUs, summing to 3.7 min.", "Our DFT code, r²SCAN+rVV10 relaxation (12 atoms, 5×5×5 k-mesh, 8 steps): 18 s on 16 vCPUs (AMD EPYC).", "Our DFT code, r²SCAN+rVV10 single point with band energies (12 atoms, 135 k-points, bands at 211 k-points): 34 s on 16 vCPUs (Intel Xeon).", "Our DFT code, r²SCAN+rVV10 single point with density of states (12 atoms, 60 k-points, 480-point k-mesh for the density of states): 13 s on 16 vCPUs (AMD EPYC).", "Our DFT code, r²SCAN+rVV10+SOC single point with density of states (12 atoms, 60 k-points, 480-point k-mesh for the density of states): 91 s on 16 vCPUs (Intel Xeon).", "Together these used 1.7 vCPU-hours."]}}